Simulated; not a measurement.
{"formula": "Mo3Rh5", "space_group": "Cmmm", "property": "orbital make-up of the electronic states", "method": {"name": "r²SCAN, with Löwdin's projections of the states", "program": "our DFT code", "known_error": "In our tests on 61 crystals, our DFT code and VASP agreed within 0.05 eV on a centre and 1 point on a share nine times in ten, but another choice of orbitals often changes a share by 10 to 60% of itself, and typically moves a centre by 0.1 eV, or by 0.3 for an early metal's d and 0.7 for a metal's p."}, "notes": ["Our DFT code projects the states on free atoms' orbitals, made orthogonal by Löwdin's method, and our own script averages over energy, so counts and shares are approximate.", "A shell's centre is the mean energy of the middle 80% of its filled states, over all its element's atoms, and its marks are the means around their 10% and 90% points. Its count includes its share of the bonds, so a formally empty shell has one too.", "Energies are from the Fermi level, and states are counted down to −12 eV, or −17 for Mo 4d. A shell may have gaps between its marks, so its centre is a mean and needn't be a level. Weight in a distant band can pull a mark far out, and the centre too.", "Densities of states are of both spins, and are converged to about 5%, except beside narrow peaks and in dips. Those at the Fermi level are averaged over about 0.1 eV, so beside a steep edge they take in its tail.", "The rest of the states lies in shells that aren't named, such as most elements' outer s, or in no orbital, as between the atoms. Most metals' empty p shells aren't projected on, so their neighbours' counts and shares take in part of that weight."], "values": {"filled_shells": {"Mo 4d": {"electrons_per_atom": 5.1, "centre_eV": -3.03, "lower_mark_eV": -5.5, "upper_mark_eV": -0.7}, "Rh 4d": {"electrons_per_atom": 8.2, "centre_eV": -3.26, "lower_mark_eV": -5.4, "upper_mark_eV": -1.0}}, "states_at_the_fermi_level_per_eV_per_atom": 0.77, "mean_states_per_eV_per_atom_in_ranges_from_the_fermi_level": {"−1.5 to 0 eV": 0.97, "−0.3 to 0 eV": 0.71, "0 to 0.3 eV": 0.8, "0 to 1.5 eV": 1.02}, "shares_at_the_fermi_level_percent": {"Rh 4d": 51, "Mo 4d": 42, "the rest": 7}, "states_at_the_fermi_level_per_eV_per_atom_of_its_element": {"Mo 4d": 0.86, "Rh 4d": 0.62}}, "structure": {"cell": {"a": 7.678, "b": 7.768, "c": 3.833}, "sites": [["Mo", "2a", 0, 0, 0], ["Mo", "4h", 0.251, 0, 0.5], ["Rh", "2b", 0.5, 0, 0], ["Rh", "4e", 0.25, 0.25, 0], ["Rh", "4j", 0, 0.2469, 0.5]], "relaxed_in": "r²SCAN", "starting_structure": "a calculated one from the Alexandria database"}, "ground_state": {"method": "r²SCAN", "program": "our DFT code", "energy_above_hull_meV_per_atom": 71, "magnetic_order": "none"}, "notes_on_the_results": {"notes": ["Within 1.5 eV of the Fermi level the density of states, per eV and atom and averaged over about 0.1 eV, is highest (1.32) at the lower end of that range. Within 1.5 eV of the Fermi level it is lowest (0.58) at −0.35 eV."]}, "run_times": {"this_property": ["Our DFT code, r²SCAN single point with density of states (8 atoms, 441 k-points, 2,448-point k-mesh for the density of states): 23 s on 16 vCPUs (Intel Xeon)."]}}